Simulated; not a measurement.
{"formula": "TlZnPO4", "space_group": "P2_1", "property": "relaxed structure and formation energy", "method": {"name": "r²SCAN", "program": "our DFT code", "known_error": "On oxides and halides in our tests, it missed measured formation enthalpies by 0.07 eV per atom and volumes by 1% on average. Its competing phases and elements may have used any of our builds. Put on one zero, their energies agreed within 0.13 meV per atom in nine of ten, but about one magnetic run in fifty ended in another state."}, "notes": ["A learned potential took the relaxation's first steps, and DFT finished it. No distortion of lower symmetry was looked for, except any that an order of spins or orbitals brings, so the crystal may be unstable against one.", "The values with spin–orbit coupling rest on a further run, with no atom moved. All the others leave it out. In our tests on six compounds, our DFT code and VASP differed by 0.01 eV per atom on average in the coupling's effect on the formation energy.", "The hull is built from a list of measured and predicted phases of these elements, in the same method. Most of those were relaxed by a learned potential and then loosely by DFT, which in a few left the potential's cell as it was.", "Without spin–orbit coupling, which lowers free atoms of Tl, Pb, Bi and Po, the cohesive energy is too high.", "A label such as Tl1 counts that element's sites, in the structure's order.", "The formation energy is relative to hcp Tl, hcp Zn, black P (measured enthalpies usually start from red P or else from white P, which lies higher) and O₂ molecules.", "Our list of phases has no other structure of this formula, so none was compared.", "The gap in r²SCAN is typically 20 to 30% too narrow, by our tests.", "With spin–orbit coupling a gap in r²SCAN is usually too narrow, so it needn't be nearer the real one than the gap without."], "values": {"formation_energy_eV_per_atom": -1.995, "energy_above_hull_meV_per_atom": 0, "cohesive_energy_eV_per_atom": 4.61, "band_gap_eV": 4.23, "gap_is_direct": false, "least_direct_gap_eV": 4.3, "density_g_per_cm3": 5.75, "volume_Å3_per_atom": 15.03, "magnetic_order": "none", "formation_energy_with_spin_orbit_eV_per_atom": -1.968, "band_gap_with_spin_orbit_eV": 4.0, "least_direct_gap_with_spin_orbit_eV": 4.07, "dimensions_of_bonding": 3, "is_polar": true, "nearest_neighbours_Å": {"P–O": 1.54, "Zn–O": 1.93, "Tl–O": 2.75}, "neighbours": {"Tl1": "8 O at 2.75 to 3.16 Å [2 more O at 3.66 to 3.73 Å]", "Tl2": "5 O at 2.76 to 2.98 Å [1 more O at 3.45 Å]", "Zn1 and Zn2": "4 O at 1.93 to 1.97 Å [ZnO₄ tetrahedron, angles 102 to 117°]", "P1 and P2": "4 O at 1.54 to 1.55 Å", "O1, O2, O3, O4 and O5": "1 P at 1.54 to 1.55 Å, 1 Zn at 1.94 to 1.97 Å (P–O–Zn 117 to 137°) and 2 Tl at 2.75 to 3.16 Å", "O6, O7 and O8": "1 P at 1.54 to 1.55 Å, 1 Zn at 1.93 to 1.95 Å (P–O–Zn 128 to 133°) and 1 Tl at 2.76 to 2.84 Å"}, "shortest_distances_of_other_pairs_Å": {"Tl–P": 3.52, "Tl–Zn": 3.62}, "lowest_mixture_of_other_formulas": [{"formula": "TlZn4(PO4)3", "space_group": "Pccn", "share_of_atoms": 0.714, "formation_energy_eV_per_atom": -2.088, "structure_is_by_analogy": true}, {"formula": "Tl3PO4", "space_group": "P6_3", "share_of_atoms": 0.286, "formation_energy_eV_per_atom": -1.68, "structure_is_from": "the Materials Project"}], "energy_above_that_mixture_meV_per_atom": -24}, "structure": {"cell": {"a": 8.756, "b": 5.48, "c": 8.774, "beta": 90.91}, "sites": [["Tl", "2a", 0.0022, 0, 0.1888], ["Tl", "2a", 0.4953, 0.5201, 0.6809], ["Zn", "2a", 0.1731, 0.0118, 0.5975], ["Zn", "2a", 0.3286, 0.4863, 0.0742], ["P", "2a", 0.1912, 0.5118, 0.4005], ["P", "2a", 0.3072, 0.9891, 0.9316], ["O", "2a", 0.0321, 0.492, 0.3234], ["O", "2a", 0.2012, 0.3554, 0.5464], ["O", "2a", 0.2191, 0.7803, 0.0105], ["O", "2a", 0.2199, 0.23, 0.9583], ["O", "2a", 0.2264, 0.7809, 0.44], ["O", "2a", 0.3128, 0.4193, 0.2887], ["O", "2a", 0.3206, 0.9357, 0.7601], ["O", "2a", 0.467, 0.0111, 0.0063]], "relaxed_in": "r²SCAN", "before_relaxation": {"source": "a calculated one from the Materials Project", "space_group": "P2_1", "cell": {"a": 8.718, "b": 5.469, "c": 8.813, "beta": 90.72}, "sites": [["Tl", "2a", 0.0013, 0, 0.1896], ["Tl", "2a", 0.4948, 0.5169, 0.6839], ["Zn", "2a", 0.1743, 0.0127, 0.5957], ["Zn", "2a", 0.3278, 0.4842, 0.0737], ["P", "2a", 0.1932, 0.512, 0.4009], ["P", "2a", 0.3053, 0.9866, 0.9308], ["O", "2a", 0.0328, 0.4912, 0.3276], ["O", "2a", 0.2056, 0.3569, 0.5463], ["O", "2a", 0.2169, 0.7776, 0.0093], ["O", "2a", 0.218, 0.2276, 0.9586], ["O", "2a", 0.2293, 0.7812, 0.4388], ["O", "2a", 0.3132, 0.4184, 0.2879], ["O", "2a", 0.3181, 0.9341, 0.7603], ["O", "2a", 0.4655, 0.0075, 0.004]]}}, "notes_on_the_results": {"notes": ["Through its 8 O, Tl1 shares edges with 2 Tl, 2 Zn and 2 P, and corners with 4 Tl, 4 Zn and 4 P. Through its 5 O, Tl2 shares corners with 2 Tl (Tl–O–Tl 95 to 98°), 5 Zn and 5 P. Through its 4 O, Zn1 shares an edge with 1 Tl, and corners with 5 Tl and 4 P. Through its 4 O, Zn2 shares an edge with 1 Tl, and corners with 4 Tl and 4 P. Through its 4 O, P1 shares an edge with 1 Tl, and corners with 5 Tl and 4 Zn. Through its 4 O, P2 shares an edge with 1 Tl, and corners with 4 Tl and 4 Zn.", "The relaxed crystal is itself among the listed phases, one from the Materials Project, and the Materials Project or the COD lists a sample in its space group.", "No moments survive from a start with parallel spins.", "The band gap is indirect, from a point near k = (0.37, 0.38, −0.46) to a point near k = (0.23, 0, −0.01). The least direct gap lies at a point near k = (0.23, 0, 0.01). Here k is in the reciprocal axes of the conventional cell."]}, "run_times": {"relaxation_and_ground_state": ["The learned potential PET-MAD, first guess at the structure, which DFT may not use (28 atoms): 12 s on 4 vCPUs (Intel Xeon).", "Our DFT code, r²SCAN single point (28 atoms, 24 k-points, spin-polarised): 17 s on 16 vCPUs (AMD EPYC).", "Our DFT code, r²SCAN single point (28 atoms, 18 k-points): 25 s on 4 vCPUs (AMD EPYC).", "Our DFT code, r²SCAN relaxation, 2 runs (28 atoms): 22 s (24 k-points, 6 steps) and 25 s (90 k-points, 2 steps) on 16 vCPUs (AMD EPYC).", "Our DFT code, r²SCAN single point with band energies, 2 runs (28 atoms, 24 k-points): 16 s (bands at 27 k-points) and 21 s (bands at 48 k-points) on 16 vCPUs (AMD EPYC).", "Our DFT code, r²SCAN+SOC single point with band energies, 2 runs (28 atoms, 18 k-points): 40 s (bands at 16 k-points) and 48 s (with a search for the band edges over many further k-points) on 16 vCPUs (AMD EPYC).", "Together these used 53 vCPU-minutes."]}}